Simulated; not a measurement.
{"formula": "AgCrO2", "space_group": "R-3m", "property": "band gap", "method": {"name": "HSE06, without phonons or spin–orbit coupling", "program": "dft", "known_error": "In our tests on 44 magnetic insulators of 3d metals, HSE06 missed the measured gap, mostly an edge of absorption, by 0.7 eV on average, and was usually too wide."}, "notes": ["Whether the gap is direct is judged in the zone of the magnetic cell, which is twice as large as the crystal's primitive cell and folds its bands.", "Excitations within a partly filled d shell can absorb light far below this gap.", "The remaining notes are on the crystal's structure and ground state.", "r²SCAN+U can choose the wrong magnetic order, or give one to a crystal that really has none."], "structure": {"cell": {"a": 2.996, "c": 18.547}, "sites": [["Ag", "3a", 0, 0, 0], ["Cr", "3b", 0, 0, 0.5], ["O", "6c", 0, 0, 0.1131]], "relaxed_in": "r²SCAN+U (U = 1 eV on Cr)", "starting_structure": "a measured one from the Crystallography Open Database"}, "values": {"band_gap_eV": 3.14, "gap_type": "indirect", "least_direct_gap_eV": 3.76, "sizes_of_the_largest_moments_within_atomic_spheres_μB": {"Cr": 2.49}}, "measured": ["Measured: band gap 1.68 eV.", "Measured: smallest direct gap 2.9 eV (powder, diffuse reflectance)."], "ground_state": {"method": "r²SCAN+U", "program": "dft", "energy_above_hull_meV_per_atom": 0, "band_gap_eV": 2.04, "magnetic_order": "antiferromagnetic"}, "run_times": {"this_property": ["HSE06 single point with band energies (8 atoms, 100 k-points, bands at 5 k-points, spin-polarised): 18 min on 16 vCPUs (AMD EPYC)."]}}